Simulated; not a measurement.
{"series": "Fluorite oxides with 1 Ca on cation sites and 1 anion vacancy, in a cell of 32 formula units, as a (111) film at -3% strain", "what_changes": "the host", "about": "These values are gathered from the members' own records, and the series may have further members that aren't given here. A pair of members is compared in the methods that have both. The methods disagree on it if two put it in opposite orders, each by more than any stated margin, and it's otherwise too close to tell if one is within that margin. Signs are counted likewise. A percentage is null where the mean size is within the margin. Agreement between methods doesn't show that they're right.", "quantities": [{"quantity": "the tetragonal (P4₂/nmc) phase's energy over that of the polar phase in the film's named orientation, in meV per formula unit", "methods_and_checks": ["DFT, from structures that the learned potential PET-MAD proposed. Each semilocal functional has its own relaxations, and any other method is a single point on those of r²SCAN+rVV10. A film is a bulk cell, strained from its own composition's stress-free polar phase. This phase takes its lowest orientation on that plane in r²SCAN+rVV10, while the polar one that it's set against isn't turned. The other methods mostly keep that orientation, which needn't be their lowest. The nearest checks against measurements follow, for r²SCAN+rVV10. The tetragonal phase's energy over the monoclinic's at 0 K, against the heats of that change in hot HfO2 and ZrO2: 28% too high on 2 values (mark 30%); the change is 98% off. This missed our marks. Whether the dopants with which one lab found a high remanent polarisation (Y, La, Sr, Ba, Nd, Sm and Er) favour polar over monoclinic HfO2, at 6.25%, more than those with a low one (Al, Ga, In, Mg, Co and Ni): 42 of 42 pairs go the right way. This met our marks. The order within either group wasn't tested. Which way HfO2's phases move with more Y, Sr, Ba, Mg or Ce, against experiment: 5 of 6 go the right way. This met our marks. The wrong one is Mg's."], "members": [{"member": "Hf0.5Zr0.5O2", "note": "A cell that was begun as the monoclinic phase ended nearest to the tetragonal one, 25.9 meV per formula unit lower in r²SCAN+rVV10, and isn't counted. Its own record lists a doubt. The cell that is listed as tetragonal is so only on average. It has distorted with the cell's own period, and only 11% of the Hf and Zr that could have eight bonds keep them. An undistorted tetragonal phase would lie higher.", "r²SCAN": -30.4, "PBEsol": -31.8, "LDA": -26.7, "HSE06": -40.7}, {"member": "HfO2", "note": "A cell that was begun as the Pbcn phase ended nearest to the tetragonal one, 18.9 meV per formula unit lower in r²SCAN+rVV10, and isn't counted. Its own record lists a doubt. The cell that is listed as tetragonal is so only on average. It has distorted with the cell's own period, and only 7% of the Hf and Zr that could have eight bonds keep them. An undistorted tetragonal phase would lie higher.", "r²SCAN+rVV10": -23.2, "r²SCAN": -29.3, "PBEsol": -31.3, "LDA": -27.2, "HSE06": -53.5}, {"member": "ZrO2", "note": "A cell that was begun as the monoclinic phase ended nearest to the tetragonal one, 14.8 meV per formula unit lower in r²SCAN+rVV10, and isn't counted. Its own record lists a doubt. The cell that is listed as tetragonal is so only on average. It has distorted with the cell's own period, and only 33% of the Hf and Zr that could have eight bonds keep them. An undistorted tetragonal phase would lie higher. In r²SCAN, the tetragonal phase distorted past our own limits for counting it as that phase.", "r²SCAN+rVV10": -36.4, "PBEsol": -40.5, "LDA": -46.2, "HSE06": -41.3}]}, {"quantity": "the best-oriented polar phase's energy over that of the polar phase in the film's named orientation, in meV per formula unit", "methods_and_checks": ["DFT, from structures that the learned potential PET-MAD proposed. Each semilocal functional has its own relaxations, and any other method is a single point on those of r²SCAN+rVV10. A film is a bulk cell, strained from its own composition's stress-free polar phase. This phase takes its lowest orientation on that plane in r²SCAN+rVV10, while the polar one that it's set against isn't turned. The other methods mostly keep that orientation, which needn't be their lowest. The nearest checks against measurements follow, for r²SCAN+rVV10. The tetragonal phase's energy over the monoclinic's at 0 K, against the heats of that change in hot HfO2 and ZrO2: 28% too high on 2 values (mark 30%); the change is 98% off. This missed our marks. Whether the dopants with which one lab found a high remanent polarisation (Y, La, Sr, Ba, Nd, Sm and Er) favour polar over monoclinic HfO2, at 6.25%, more than those with a low one (Al, Ga, In, Mg, Co and Ni): 42 of 42 pairs go the right way. This met our marks. The order within either group wasn't tested. Which way HfO2's phases move with more Y, Sr, Ba, Mg or Ce, against experiment: 5 of 6 go the right way. This met our marks. The wrong one is Mg's."], "members": [{"member": "Hf0.5Zr0.5O2", "r²SCAN+rVV10": -0.3, "r²SCAN": -0.4, "PBEsol": -0.4, "LDA": -0.4, "HSE06": -0.5}, {"member": "HfO2", "r²SCAN+rVV10": -0.5, "r²SCAN": -0.5, "PBEsol": -0.5, "LDA": -0.5, "HSE06": -0.7}, {"member": "ZrO2", "r²SCAN+rVV10": -0.5, "r²SCAN": -0.5, "PBEsol": -0.5, "LDA": -0.5, "HSE06": -0.5}], "agreement": {"margin": 2.0, "all methods": {"on_each_member's_sign": {"agree": 0, "disagree": 0, "too_close_to_tell": 3}, "on_each_pair's_order": {"agree": 0, "disagree": 0, "too_close_to_tell": 3}}, "r²SCAN against r²SCAN+rVV10": {"on_each_member's_sign": {"agree": 0, "disagree": 0, "too_close_to_tell": 3}, "on_each_pair's_order": {"agree": 0, "disagree": 0, "too_close_to_tell": 3}, "mean_difference": -0.0333, "mean_absolute_difference_as_percent_of_the_mean_size": null, "mean_absolute_difference_in_changes_between_members_as_percent_of_their_mean_size": null}, "PBEsol against r²SCAN+rVV10": {"on_each_member's_sign": {"agree": 0, "disagree": 0, "too_close_to_tell": 3}, "on_each_pair's_order": {"agree": 0, "disagree": 0, "too_close_to_tell": 3}, "mean_difference": -0.0333, "mean_absolute_difference_as_percent_of_the_mean_size": null, "mean_absolute_difference_in_changes_between_members_as_percent_of_their_mean_size": null}, "LDA against r²SCAN+rVV10": {"on_each_member's_sign": {"agree": 0, "disagree": 0, "too_close_to_tell": 3}, "on_each_pair's_order": {"agree": 0, "disagree": 0, "too_close_to_tell": 3}, "mean_difference": -0.0333, "mean_absolute_difference_as_percent_of_the_mean_size": null, "mean_absolute_difference_in_changes_between_members_as_percent_of_their_mean_size": null}, "HSE06 against r²SCAN+rVV10": {"on_each_member's_sign": {"agree": 0, "disagree": 0, "too_close_to_tell": 3}, "on_each_pair's_order": {"agree": 0, "disagree": 0, "too_close_to_tell": 3}, "mean_difference": -0.133, "mean_absolute_difference_as_percent_of_the_mean_size": null, "mean_absolute_difference_in_changes_between_members_as_percent_of_their_mean_size": null}}}, {"quantity": "the polar phase's gap, in eV", "methods_and_checks": ["DFT, from structures that the learned potential PET-MAD proposed. Each semilocal functional has its own relaxations, and any other method is a single point on those of r²SCAN+rVV10. A film is a bulk cell, strained from its own composition's stress-free polar phase. The gap counts a defect's level. The nearest checks against measurements follow. The HSE06 gap, against a film of Hf0.5Zr0.5O2: 6% too high on 1 value (mark 10%). This met our marks."], "members": [{"member": "Hf0.5Zr0.5O2", "r²SCAN+rVV10": 4.06, "r²SCAN": 4.12, "PBEsol": 3.64, "LDA": 3.62, "HSE06": 5.21}, {"member": "HfO2", "r²SCAN+rVV10": 4.12, "r²SCAN": 4.2, "PBEsol": 3.7, "LDA": 3.65, "HSE06": 5.3}, {"member": "ZrO2", "r²SCAN+rVV10": 3.97, "r²SCAN": 4.03, "PBEsol": 3.56, "LDA": 3.55, "HSE06": 5.11}], "agreement": {"margin": 0.03, "all methods": {"on_each_member's_sign": {"agree": 3, "disagree": 0}, "on_each_pair's_order": {"agree": 2, "disagree": 0, "too_close_to_tell": 1}}, "r²SCAN against r²SCAN+rVV10": {"on_each_member's_sign": {"agree": 3, "disagree": 0}, "on_each_pair's_order": {"agree": 3, "disagree": 0}, "mean_difference": 0.0667, "mean_absolute_difference_as_percent_of_the_mean_size": 1.6, "mean_absolute_difference_in_changes_between_members_as_percent_of_their_mean_size": 13.3}, "PBEsol against r²SCAN+rVV10": {"on_each_member's_sign": {"agree": 3, "disagree": 0}, "on_each_pair's_order": {"agree": 3, "disagree": 0}, "mean_difference": -0.417, "mean_absolute_difference_as_percent_of_the_mean_size": 10.3, "mean_absolute_difference_in_changes_between_members_as_percent_of_their_mean_size": 6.7}, "LDA against r²SCAN+rVV10": {"on_each_member's_sign": {"agree": 3, "disagree": 0}, "on_each_pair's_order": {"agree": 2, "disagree": 0, "too_close_to_tell": 1}, "mean_difference": -0.443, "mean_absolute_difference_as_percent_of_the_mean_size": 10.9, "mean_absolute_difference_in_changes_between_members_as_percent_of_their_mean_size": 33.3}, "HSE06 against r²SCAN+rVV10": {"on_each_member's_sign": {"agree": 3, "disagree": 0}, "on_each_pair's_order": {"agree": 3, "disagree": 0}, "mean_difference": 1.16, "mean_absolute_difference_as_percent_of_the_mean_size": 28.6, "mean_absolute_difference_in_changes_between_members_as_percent_of_their_mean_size": 26.7}}}, {"quantity": "the barrier to uniform reversal by the tetragonal structure, in meV per formula unit", "methods_and_checks": ["DFT, from structures that the learned potential PET-MAD proposed. Each semilocal functional has its own relaxations, and any other method is a single point on those of r²SCAN+rVV10. A film is a bulk cell, strained from its own composition's stress-free polar phase. A barrier is its top over the starting state, so it leaves out the larger climb from any lower structure on the way. Barriers have no measured values. The nearest checks against measurements follow, for r²SCAN+rVV10. The steepest slope of a uniform reversal's energy against its polarisation, on the route where it's least, against the coercive fields along c of (111) HfO2 films with Ce, Y or Zr: 7.7 times as large on 5 values (mark 50%). This missed our marks. Films switch by nuclei and moving walls."], "members": [{"member": "Hf0.5Zr0.5O2", "r²SCAN+rVV10": 36.6, "r²SCAN": 33.5, "PBEsol": 32.9, "LDA": 32.0, "HSE06": 27.5}, {"member": "HfO2", "r²SCAN+rVV10": 47.3, "r²SCAN": 42.2, "PBEsol": 41.6, "LDA": 44.2, "HSE06": 32.5}, {"member": "ZrO2", "note": "No value, as the reversed state relaxed to a structure nearer to the tetragonal phase."}], "agreement": {"margin": 2.0, "all methods": {"on_each_member's_sign": {"agree": 2, "disagree": 0}, "on_each_pair's_order": {"agree": 1, "disagree": 0}}, "r²SCAN against r²SCAN+rVV10": {"on_each_member's_sign": {"agree": 2, "disagree": 0}, "on_each_pair's_order": {"agree": 1, "disagree": 0}, "mean_difference": -4.1, "mean_absolute_difference_as_percent_of_the_mean_size": 9.8, "mean_absolute_difference_in_changes_between_members_as_percent_of_their_mean_size": 18.7}, "PBEsol against r²SCAN+rVV10": {"on_each_member's_sign": {"agree": 2, "disagree": 0}, "on_each_pair's_order": {"agree": 1, "disagree": 0}, "mean_difference": -4.7, "mean_absolute_difference_as_percent_of_the_mean_size": 11.2, "mean_absolute_difference_in_changes_between_members_as_percent_of_their_mean_size": 18.7}, "LDA against r²SCAN+rVV10": {"on_each_member's_sign": {"agree": 2, "disagree": 0}, "on_each_pair's_order": {"agree": 1, "disagree": 0}, "mean_difference": -3.85, "mean_absolute_difference_as_percent_of_the_mean_size": 9.2, "mean_absolute_difference_in_changes_between_members_as_percent_of_their_mean_size": 14.0}, "HSE06 against r²SCAN+rVV10": {"on_each_member's_sign": {"agree": 2, "disagree": 0}, "on_each_pair's_order": {"agree": 1, "disagree": 0}, "mean_difference": -11.9, "mean_absolute_difference_as_percent_of_the_mean_size": 28.5, "mean_absolute_difference_in_changes_between_members_as_percent_of_their_mean_size": 53.3}}}, {"quantity": "the barrier to uniform reversal across the cation planes, in meV per formula unit", "methods_and_checks": ["DFT, from structures that the learned potential PET-MAD proposed. Each semilocal functional has its own relaxations, and any other method is a single point on those of r²SCAN+rVV10. A film is a bulk cell, strained from its own composition's stress-free polar phase. A barrier is its top over the starting state, so it leaves out the larger climb from any lower structure on the way. Barriers have no measured values. The nearest checks against measurements follow, for r²SCAN+rVV10. The steepest slope of a uniform reversal's energy against its polarisation, on the route where it's least, against the coercive fields along c of (111) HfO2 films with Ce, Y or Zr: 7.7 times as large on 5 values (mark 50%). This missed our marks. Films switch by nuclei and moving walls."], "members": [{"member": "Hf0.5Zr0.5O2", "r²SCAN+rVV10": 123.5, "r²SCAN": 137.4, "PBEsol": 126.5, "LDA": 121.8, "HSE06": 152.8}, {"member": "HfO2", "r²SCAN+rVV10": 137.4, "r²SCAN": 150.5, "PBEsol": 138.3, "LDA": 134.5, "HSE06": 160.5}, {"member": "ZrO2", "r²SCAN+rVV10": 107.6, "r²SCAN": 120.3, "PBEsol": 112.5, "LDA": 111.0, "HSE06": 140.0}], "agreement": {"margin": 2.0, "all methods": {"on_each_member's_sign": {"agree": 3, "disagree": 0}, "on_each_pair's_order": {"agree": 3, "disagree": 0}}, "r²SCAN against r²SCAN+rVV10": {"on_each_member's_sign": {"agree": 3, "disagree": 0}, "on_each_pair's_order": {"agree": 3, "disagree": 0}, "mean_difference": 13.2, "mean_absolute_difference_as_percent_of_the_mean_size": 10.8, "mean_absolute_difference_in_changes_between_members_as_percent_of_their_mean_size": 4.0}, "PBEsol against r²SCAN+rVV10": {"on_each_member's_sign": {"agree": 3, "disagree": 0}, "on_each_pair's_order": {"agree": 3, "disagree": 0}, "mean_difference": 2.93, "mean_absolute_difference_as_percent_of_the_mean_size": 2.4, "mean_absolute_difference_in_changes_between_members_as_percent_of_their_mean_size": 13.4}, "LDA against r²SCAN+rVV10": {"on_each_member's_sign": {"agree": 3, "disagree": 0}, "on_each_pair's_order": {"agree": 3, "disagree": 0}, "mean_difference": -0.4, "mean_absolute_difference_as_percent_of_the_mean_size": 2.2, "mean_absolute_difference_in_changes_between_members_as_percent_of_their_mean_size": 21.1}, "HSE06 against r²SCAN+rVV10": {"on_each_member's_sign": {"agree": 3, "disagree": 0}, "on_each_pair's_order": {"agree": 3, "disagree": 0}, "mean_difference": 28.3, "mean_absolute_difference_as_percent_of_the_mean_size": 23.0, "mean_absolute_difference_in_changes_between_members_as_percent_of_their_mean_size": 31.2}}}, {"quantity": "the barrier on the lowest free path found, in meV per formula unit", "methods_and_checks": ["DFT, from structures that the learned potential PET-MAD proposed. Each semilocal functional has its own relaxations, and any other method is a single point on those of r²SCAN+rVV10. A film is a bulk cell, strained from its own composition's stress-free polar phase. A barrier is its top over the starting state, so it leaves out the larger climb from any lower structure on the way. On a free path the rows of atoms needn't reverse in step, so its barrier depends on the cell's size. The main method is r²SCAN+rVV10. The other methods have only the saddle that is highest in the main one. Barriers have no measured values. The nearest checks against measurements follow, for r²SCAN+rVV10. The steepest slope of a uniform reversal's energy against its polarisation, on the route where it's least, against the coercive fields along c of (111) HfO2 films with Ce, Y or Zr: 7.7 times as large on 5 values (mark 50%). This missed our marks. Films switch by nuclei and moving walls."], "members": [{"member": "Hf0.5Zr0.5O2", "r²SCAN+rVV10": 22.8, "r²SCAN": 24.0, "PBEsol": 22.3, "LDA": 23.3, "HSE06": 25.8}, {"member": "HfO2", "note": "Its own record lists a doubt. In PET-MAD the free path passes through a structure 27 meV per formula unit below both polar states. The barrier that is given counts from the start, and the climb out of that structure is larger.", "r²SCAN+rVV10": 22.8, "PBEsol": 22.4, "LDA": 23.2, "HSE06": 24.3}, {"member": "ZrO2", "note": "Not every route had a reversed state to search towards. Its own record lists a doubt. In PET-MAD the free path passes through a structure 22 meV per formula unit below both polar states. The barrier that is given counts from the start, and the climb out of that structure is larger.", "r²SCAN+rVV10": 18.6, "r²SCAN": 20.0, "PBEsol": 18.6, "LDA": 19.5, "HSE06": 23.3}]}, {"quantity": "the polarisation that reverses by the tetragonal structure, in μC/cm²", "methods_and_checks": ["DFT, from structures that the learned potential PET-MAD proposed. Each semilocal functional has its own relaxations, and any other method is a single point on those of r²SCAN+rVV10. A film is a bulk cell, strained from its own composition's stress-free polar phase. The nearest checks against measurements follow, for r²SCAN+rVV10. The polarisation by the tetragonal route, against spontaneous ones inferred from Y-doped HfO2 films: 12% off on 3 values (mark 20%). This met our marks. That polarisation, against √3 times the remanent one of (111) HfO2 films with Ce, Y or Zr: 2.1 times as large on 5 values (mark 20%); the changes are 46% off; 2 of 2 go the right way. This missed our marks. A remanent value counts only the part of a film that is polar and switches."], "members": [{"member": "Hf0.5Zr0.5O2", "r²SCAN+rVV10": 51.9, "r²SCAN": 50.0, "PBEsol": 52.0, "LDA": 52.5}, {"member": "HfO2", "r²SCAN+rVV10": 54.2, "r²SCAN": 52.0, "PBEsol": 54.1, "LDA": 56.3}, {"member": "ZrO2", "note": "No value, as the reversed state relaxed to a structure nearer to the tetragonal phase."}], "agreement": {"margin": 0.3, "all methods": {"on_each_member's_sign": {"agree": 2, "disagree": 0}, "on_each_pair's_order": {"agree": 1, "disagree": 0}}, "r²SCAN against r²SCAN+rVV10": {"on_each_member's_sign": {"agree": 2, "disagree": 0}, "on_each_pair's_order": {"agree": 1, "disagree": 0}, "mean_difference": -2.05, "mean_absolute_difference_as_percent_of_the_mean_size": 3.9, "mean_absolute_difference_in_changes_between_members_as_percent_of_their_mean_size": 13.0}, "PBEsol against r²SCAN+rVV10": {"on_each_member's_sign": {"agree": 2, "disagree": 0}, "on_each_pair's_order": {"agree": 1, "disagree": 0}, "mean_difference": 0.0, "mean_absolute_difference_as_percent_of_the_mean_size": 0.2, "mean_absolute_difference_in_changes_between_members_as_percent_of_their_mean_size": 8.7}, "LDA against r²SCAN+rVV10": {"on_each_member's_sign": {"agree": 2, "disagree": 0}, "on_each_pair's_order": {"agree": 1, "disagree": 0}, "mean_difference": 1.35, "mean_absolute_difference_as_percent_of_the_mean_size": 2.5, "mean_absolute_difference_in_changes_between_members_as_percent_of_their_mean_size": 65.2}}}, {"quantity": "the polarisation that reverses across the cation planes, in μC/cm²", "methods_and_checks": ["DFT, from structures that the learned potential PET-MAD proposed. Each semilocal functional has its own relaxations, and any other method is a single point on those of r²SCAN+rVV10. A film is a bulk cell, strained from its own composition's stress-free polar phase. The nearest checks against measurements follow, for r²SCAN+rVV10. The polarisation by the tetragonal route, against spontaneous ones inferred from Y-doped HfO2 films: 12% off on 3 values (mark 20%). This met our marks. That polarisation, against √3 times the remanent one of (111) HfO2 films with Ce, Y or Zr: 2.1 times as large on 5 values (mark 20%); the changes are 46% off; 2 of 2 go the right way. This missed our marks. A remanent value counts only the part of a film that is polar and switches."], "members": [{"member": "Hf0.5Zr0.5O2", "r²SCAN+rVV10": 64.1, "r²SCAN": 65.9, "PBEsol": 64.7, "LDA": 64.9}, {"member": "HfO2", "r²SCAN+rVV10": 64.5, "r²SCAN": 66.1, "PBEsol": 64.8, "LDA": 64.5}, {"member": "ZrO2", "r²SCAN+rVV10": 63.8, "r²SCAN": 65.6, "PBEsol": 64.5, "LDA": 67.4}], "agreement": {"margin": 0.3, "all methods": {"on_each_member's_sign": {"agree": 3, "disagree": 0}, "on_each_pair's_order": {"agree": 0, "disagree": 2, "too_close_to_tell": 1}}, "r²SCAN against r²SCAN+rVV10": {"on_each_member's_sign": {"agree": 3, "disagree": 0}, "on_each_pair's_order": {"agree": 1, "disagree": 0, "too_close_to_tell": 2}, "mean_difference": 1.73, "mean_absolute_difference_as_percent_of_the_mean_size": 2.7, "mean_absolute_difference_in_changes_between_members_as_percent_of_their_mean_size": 28.6}, "PBEsol against r²SCAN+rVV10": {"on_each_member's_sign": {"agree": 3, "disagree": 0}, "on_each_pair's_order": {"agree": 0, "disagree": 0, "too_close_to_tell": 3}, "mean_difference": 0.533, "mean_absolute_difference_as_percent_of_the_mean_size": 0.8, "mean_absolute_difference_in_changes_between_members_as_percent_of_their_mean_size": 57.1}, "LDA against r²SCAN+rVV10": {"on_each_member's_sign": {"agree": 3, "disagree": 0}, "on_each_pair's_order": {"agree": 0, "disagree": 2, "too_close_to_tell": 1}, "mean_difference": 1.47, "mean_absolute_difference_as_percent_of_the_mean_size": 2.3, "mean_absolute_difference_in_changes_between_members_as_percent_of_their_mean_size": 514.3}}}]}